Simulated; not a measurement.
{"formula": "Ba3GaAs3", "space_group": "Pnma", "property": "refractive index and optical absorption", "method": {"name": "r²SCAN+rVV10 by independent particles, moved to HSE06's gap, without excitons, local fields, phonons or spin–orbit coupling", "program": "dft", "known_error": "In our tests on 54 crystals with direct gaps over 1.2 eV, it missed the refractive index measured below the gap by 3% on average, while Abbe numbers were about a quarter too high, and absorption near the edge was often only half the measured."}, "notes": ["The remaining notes are on the crystal's structure and ground state.", "A crystal with this formula and space group has been made, but this one began from another, predicted structure, and needn't have the same arrangement of atoms."], "caution": "Some of these results are doubtful; see the notes after them.", "structure": {"cell": {"a": 13.884, "b": 4.557, "c": 14.106}, "sites": [["Ba", "4c", 0.0847, 0.25, 0.1073], ["Ba", "4c", 0.2794, 0.25, 0.3001], ["Ba", "4c", 0.3703, 0.25, 0.9963], ["Ga", "4c", 0.0605, 0.25, 0.7053], ["As", "4c", 0.0339, 0.25, 0.3428], ["As", "4c", 0.0828, 0.25, 0.8805], ["As", "4c", 0.2262, 0.25, 0.6274]], "relaxed_in": "r²SCAN+rVV10", "starting_structure": "a guess, made by putting other elements into another crystal's structure, and relaxing or resizing it with learned potentials"}, "values": {"refractive_index_at_long_wavelengths": 3.15, "electronic_permittivity": 9.91, "refractive_index_at_589_nm": 3.71, "refractive_index_at_589_nm_by_polarisation": {"along a": 3.6, "along b": 3.57, "along c": 3.95}, "birefringence_at_long_wavelengths": 0.219, "birefringence_at_589_nm": 0.386, "abbe_number": null, "onset_of_direct_absorption_at_1_per_μm_eV": 1.11, "onset_above_band_gap_eV": 0.24, "onset_of_direct_absorption_at_10_per_μm_eV": 2.14, "direct_absorption_at_589_nm_per_μm": 8.8, "efficiency_of_an_ideal_solar_cell_0.5_μm_thick_by_direct_absorption_percent": 23.7}, "ground_state": {"method": "r²SCAN+rVV10", "program": "dft", "energy_above_hull_meV_per_atom": 42, "magnetic_order": "none"}, "notes_on_the_results": {"notes": ["Every transition is moved up by 0.29 eV, which makes the least direct gap 0.86 eV, as in HSE06. That is also its band gap.", "The transition across r²SCAN+rVV10's least direct gap, at Γ, is forbidden or nearly so: its Kane energy 2|p|²/m is under 0.01 eV. The first transition at that point whose mean Kane energy is 1 eV or more lies 0.27 eV higher.", "The polarisations' onsets lie close together: their spread, from where one reaches 1 per μm to where all do, is 0.06 eV.", "Up to 8 eV, the mean ε₂, smoothed by 0.1 eV, has peaks of 3.3 at 1.4 eV and 12 at 3.4 eV.", "Light of 589 nm lies above the direct gap, so the index there is the real part of a complex one, which we haven't tested and which can change fast with the wavelength. The mean index rises by 0.1886 from 656 to 486 nm, for an Abbe number of 14.4, which doesn't count, since the crystal absorbs at or near those wavelengths.", "Sunlight (AM1.5G) offers 52.1 mA/cm² above the band gap of 0.86 eV, of which a film 500 nm thick on a mirror, with no reflection at its front, absorbs 44.8. With only the radiative loss of a perfect absorber with that gap, a film's efficiency would be 23.7%.", "Spin–orbit coupling, which is left out, narrows the band gap by 0.06 eV, and may move the onsets by as much.", "The onsets share the error of HSE06's gap. In our tests on 27 semiconductors to which it gave under 1 eV, HSE06 missed the measured gap by 0.2 eV on average.", "The remaining notes are on the crystal's structure and ground state.", "The crystal lies 42 meV per atom above another structure of this formula, a measured one (COD 1540503) in space group Pnma too but with its atoms arranged differently.", "At its size, the gap in r²SCAN+rVV10 is typically 20 to 40% too narrow, by our tests, and can be under half the real one."]}, "run_times": {"this_property": ["HSE06 single point with band energies (28 atoms, 6 k-points, bands at 5 k-points): 22 s on 32 vCPUs (AMD EPYC).", "r²SCAN+rVV10 single point with independent-particle optics (28 atoms, 40 k-points, 20-point k-mesh for the optics, 390 bands, k·p interpolation between the k-points): 49 s on 16 vCPUs (AMD EPYC).", "r²SCAN+rVV10 single point with independent-particle optics (28 atoms, 40 k-points, 1 k-point for the optics, 105 empty bands): 32 s on 16 vCPUs (AMD EPYC).", "Together these used 33 vCPU-minutes."]}}